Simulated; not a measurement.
{"formula": "BiSbO4", "space_group": "C2/c", "property": "elastic stiffness", "method": {"name": "r²SCAN, from the stresses under strains of about 1% with the atoms relaxed, at 0 K", "program": "dft", "known_error": "In our tests of r²SCAN on semiconductors and insulators without moments, the bulk modulus was typically 6% from the measured one (167 crystals), and the shear modulus 4%, mostly too high (57)."}, "notes": ["The constants are the independent ones, in Voigt's notation, with x along a and y in the plane of a and b.", "The first three moduli are a polycrystal's, as Hill's means of Reuss's and Voigt's bounds, and they give the sound speeds and the Debye temperature. The hydrostatic bulk modulus is a single crystal's, in the limit of zero pressure. The minimum conductivity is Cahill's estimate of what vibrations alone would carry in the same solid fully disordered, at high temperature, and isn't the crystal's.", "An elastically stable crystal can still have unstable vibrations.", "The values leave out spin–orbit coupling.", "The remaining notes are on the crystal's structure and ground state.", "With spin–orbit coupling a gap in r²SCAN is usually too narrow, so it needn't be nearer the real one than the gap without."], "caution": "Some of these results are doubtful; see the notes after them.", "values": {"bulk_modulus_GPa": 99.3, "shear_modulus_GPa": 64.3, "young_modulus_GPa": 159, "poisson_ratio": 0.23, "elastically_stable": true, "elastic_constants_GPa": {"C11": 275, "C12": 67.8, "C13": 64.0, "C22": 193, "C23": 71.1, "C33": 155, "C44": 104, "C55": 75.0, "C66": 51.5, "C15": -35.7, "C25": -4.3, "C35": -62.6, "C46": -11.1}, "density_g_per_cm3": 8.31, "hydrostatic_bulk_modulus_GPa": 84.2, "bulk_modulus_bounds_GPa": [84.2, 114], "shear_modulus_bounds_GPa": [54.4, 74.2], "universal_anisotropy_index": 2.2, "bulk_over_shear_modulus": 1.54, "young_moduli_along_x_y_z_GPa": [234, 141, 79.0], "linear_compressibilities_along_x_y_z_per_TPa": [2.43, 1.61, 7.83], "longitudinal_sound_speed_km_per_s": 4.72, "transverse_sound_speed_km_per_s": 2.78, "mean_sound_speed_km_per_s": 3.08, "debye_temperature_K": 389, "minimum_lattice_thermal_conductivity_W_per_m_K": 1.0}, "structure": {"cell": {"a": 12.055, "b": 4.917, "c": 5.508, "beta": 104.95}, "sites": [["Bi", "4e", 0, 0.2379, 0.25], ["Sb", "4c", 0.25, 0.25, 0], ["O", "8f", 0.0963, 0.0921, 0.9614], ["O", "8f", 0.1879, 0.46, 0.6829]], "relaxed_in": "r²SCAN", "starting_structure": "a measured one from the Crystallography Open Database"}, "ground_state": {"method": "r²SCAN", "program": "dft", "energy_above_hull_meV_per_atom": 0, "magnetic_order": "none"}, "notes_on_the_results": {"notes": ["The crystal is so anisotropic that its polycrystal's moduli are only a rough guide.", "The remaining notes are on the crystal's structure and ground state.", "Without spin–orbit coupling, a wide gap in r²SCAN of an oxide of Bi is typically within about 10% of the measured edge of absorption."]}, "run_times": {"this_property": ["r²SCAN relaxation in a fixed cell for the elastic constants, 9 runs (12 atoms, 120 k-points): from 11 s (5 steps) to 68 s (6 steps) on 16 vCPUs, summing to 3.7 min."]}}